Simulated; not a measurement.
{"formula": "Zr6Rh5Pt", "space_group": "Immm", "property": "Bader charges", "method": {"name": "r²SCAN, with Bader's analysis of the density", "program": "our DFT code", "known_error": "In our tests on over 100 crystals, our DFT code's and VASP's mean charges of an element differed by 0.01 e in the median, and by about 0.3 e at most, in perchlorates, where our DFT code's match a calculation with all the electrons."}, "notes": ["Sites are numbered by element in the order of the structure's list, and are given only where an element's atoms differ by 0.05 e or more.", "A Bader charge is not an oxidation state: in a salt it's usually smaller, and in an alloy it also counts how the atoms share the space.", "Our own script averages the atoms' charges, and gives any maximum of the density on a bond between two like atoms of a non-metal or metalloid to those atoms.", "Electrons between the atoms, as in an electride, count as an atom's unless the density has a maximum there.", "The values leave out spin–orbit coupling."], "structure": {"cell": {"a": 4.59, "b": 6.621, "c": 14.16}, "sites": [["Zr", "4g", 0, 0.2511, 0], ["Zr", "8l", 0, 0.2472, 0.3339], ["Rh", "2b", 0, 0.5, 0.5], ["Rh", "4i", 0, 0, 0.1586], ["Rh", "4j", 0.5, 0, 0.3157], ["Pt", "2c", 0.5, 0.5, 0]], "relaxed_in": "r²SCAN", "starting_structure": "a calculated one from the Alexandria database"}, "values": {"mean_charges_e": {"Zr": 1.61, "Rh": -1.54, "Pt": -1.93}, "charges_of_unlike_sites_e": {"Rh1": -1.48, "Rh2": -1.52, "Rh3": -1.59}, "mean_basin_volumes_Å3": {"Zr": 13.6, "Rh": 21.8, "Pt": 24.6}}, "ground_state": {"method": "r²SCAN", "program": "our DFT code", "energy_above_hull_meV_per_atom": 101, "magnetic_order": "none"}, "run_times": {"this_property": ["Our DFT code, r²SCAN single point with Bader charges (12 atoms, 432 k-points): 7 s on 16 vCPUs (AMD EPYC)."]}}